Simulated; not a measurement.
{"formula": "BaLaAgCl6", "space_group": "P-31c", "property": "effective masses", "method": {"name": "r²SCAN+rVV10 without spin–orbit coupling or phonons, as the bare bands' conductivity masses, averaged over each edge's carriers at 300 K", "program": "The DFT code and BoltzTraP2 26.3.1"}, "notes": ["A carrier's mass is the harmonic mean over directions.", "The distance to the next band is the least at one k-point, among the states within 0.1 eV of the edge.", "A density-of-states mass gives the effective density of states at 300 K, and can lie under the conductivity mass where a band isn't parabolic.", "Values are capped at 50 mₑ. A heavier mass is only rough, and the interpolation's noise can make it far too light.", "Coordinates of k are in the reciprocal axes of the conventional cell.", "The remaining notes are on the crystal's structure and ground state.", "r²SCAN+rVV10 puts Cu's and Ag's filled d levels too high, so such a compound's gap is typically 1 to 2 eV too narrow, and can close."], "caution": "Some of these results are doubtful; see the notes after them.", "values": {"electron_mass_mₑ": "over 50", "electron_masses_by_direction_mₑ": {"in the ab plane": "over 50", "along c": "over 50"}, "electron_density_of_states_mass_mₑ": 45, "effective_density_of_conduction_states_at_300_K_per_cm3": 7.5e+21, "conduction_bottom_at": "M", "distance_to_the_next_conduction_band_eV": 0.0, "hole_mass_mₑ": 19, "hole_masses_by_direction_mₑ": {"in the ab plane": 21, "along c": 17}, "hole_density_of_states_mass_mₑ": 17, "effective_density_of_valence_states_at_300_K_per_cm3": 1.7e+21, "valence_top_at": "near k = (0.67, −0.33, 0.44)", "distance_to_the_next_valence_band_eV": 0.0}, "structure": {"cell": {"a": 6.983, "c": 13.551}, "sites": [["Ag", "2c", "1/3", "2/3", 0.25], ["Ba", "2b", 0, 0, 0], ["La", "2d", "2/3", "1/3", 0.25], ["Cl", "12i", -0.0053, 0.3541, 0.631]], "relaxed_in": "r²SCAN+rVV10", "starting_structure": "a calculated one from the Alexandria database"}, "ground_state": {"method": "r²SCAN+rVV10", "program": "dft", "energy_above_hull_meV_per_atom": 118, "magnetic_order": "none"}, "notes_on_the_results": {"notes": ["The conduction band comes within 0.02 eV of its bottom at a point near k = (0.67, −0.33, 0.44) too.", "Electrons, whose edge lies at M: 1600 mₑ in the ab plane and 980 along c, with a harmonic mean of 1300. Their band comes within 0.02 eV of that edge at a point near k = (0.67, −0.33, 0.44), where the gap counts as direct. Their density-of-states mass, with all bands and valleys, is 44.7 mₑ. At the edge's own wavevector, the next band lies 0.01 eV higher. Among the states within 0.1 eV of the edge, that vertical distance falls to zero.", "HSE06 puts the conduction bottom at Γ, so the electrons' masses may differ from these.", "The interpolation failed our checks on a uniform k-mesh of 108 points, so these masses are from one of 324, with any finer points near the band edges."], "on_the_method": {"known_error": "We have no test on bands as narrow as its electrons' and holes', whose masses depend strongly on the functional, and whose real carriers often hop as small polarons."}}, "run_times": {"this_property": ["r²SCAN+rVV10 single point with band energies, 9 runs (18 atoms, 32 k-points): from 13 s (bands at 17 k-points) to 75 s (bands at 320 k-points) on 16 vCPUs, summing to 6.4 min.", "r²SCAN+rVV10 single point with band energies, 2 runs (18 atoms, 32 k-points, bands at 1 k-point): 20 to 24 s each on 4 vCPUs (Intel Xeon).", "BoltzTraP2, band interpolation and Boltzmann transport, 2 runs (18 atoms, 19 bands): 5 s (72 irreducible k-points) and 10 s (402 irreducible k-points) on 4 vCPUs (AMD EPYC).", "Together these used 1.8 vCPU-hours."]}}